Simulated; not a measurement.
{"formula": "La6Ir3P", "space_group": "P2_1/m", "property": "Mössbauer parameters", "of": {"nucleus": "193Ir"}, "method": {"name": "r²SCAN", "program": "dft", "known_error": "These runs use's own PAW data, which differ from the ground state's."}, "notes": ["Spin–orbit coupling is left out, which can move the gradients at and beside Ir. In our tests it moved some heavy elements' by next to nothing, and Bi's in Bi₂Se₃ by over half."], "values": {"sites": {"Ir1": {"isomer_shift_mm_per_s": 3.64, "quadrupole_splitting_mm_per_s": -2.29, "Vzz_1e21_V_per_m2": -14.6, "asymmetry": 0.33, "Vzz_axis": "at 58° to its shortest bond (to La)"}, "Ir2": {"isomer_shift_mm_per_s": 3.72, "quadrupole_splitting_mm_per_s": 2.57, "Vzz_1e21_V_per_m2": 15.6, "asymmetry": 0.65, "Vzz_axis": "along b"}, "Ir3": {"isomer_shift_mm_per_s": 3.32, "quadrupole_splitting_mm_per_s": -3.65, "Vzz_1e21_V_per_m2": -23.7, "asymmetry": 0.01, "Vzz_axis": "at 82° to its shortest bond (to La)"}}, "mean_isomer_shift_mm_per_s": 3.56}, "structure": {"cell": {"a": 11.981, "b": 4.236, "c": 12.089, "beta": 108.32}, "sites": [["La", "2e", 0.0428, 0.25, 0.3971], ["La", "2e", 0.1028, 0.25, 0.9396], ["La", "2e", 0.3807, 0.25, 0.5445], ["La", "2e", 0.5788, 0.25, 0.9047], ["La", "2e", 0.7134, 0.25, 0.239], ["La", "2e", 0.7706, 0.25, 0.7352], ["Ir", "2e", 0.0568, 0.25, 0.1673], ["Ir", "2e", 0.3446, 0.25, 0.9175], ["Ir", "2e", 0.8042, 0.25, 0.5014], ["P", "2e", 0.4472, 0.25, 0.313]], "relaxed_in": "r²SCAN", "starting_structure": "a calculated one from the Alexandria database"}, "ground_state": {"method": "r²SCAN", "program": "dft", "energy_above_hull_meV_per_atom": 40, "magnetic_order": "none"}, "notes_on_the_results": {"notes": ["The parameters are for atoms at rest. Velocities are for the γ ray of 73 keV. The splitting has the sign of eQVzz, for the ground level's tabulated quadrupole moment Q of +751 mb (Stone, IAEA, INDC(NDS)-0833, 2021). A site's number counts its element's sites in the structure's order.", "By Löwdin's projections in the DFT code, Ir1's d orbitals hold 8.16 electrons, and dxy + dx²−y² − (dxz + dyz)/2 − dz² is −0.02, with z along the axis of Vzz; Ir2's d orbitals hold 8.11 electrons, and dxy + dx²−y² − (dxz + dyz)/2 − dz² is +0.01, with z along the axis of Vzz; Ir3's d orbitals hold 8.12 electrons, and dxy + dx²−y² − (dxz + dyz)/2 − dz² is −0.01, with z along the axis of Vzz. These counts move charge from anions to cations, so they compare only between sites with like neighbours, and to about 0.03 electron. A positive imbalance makes Vzz more positive, but uneven p orbitals, which aren't counted, often outweigh it.", "The isomer shift is against Ir metal, from the density at the nucleus by a straight line that is fitted to the measured shifts of 7 sites. So few sites make the known error itself unsure, and five of them are complex ions, which we calculated in salts of our own choice."]}, "run_times": {"this_property": ["r²SCAN single point with electric field gradients (20 atoms, 360 k-points): 2.2 min on 16 vCPUs (Intel Xeon).", "r²SCAN single point with electric field gradients on a coarser k-mesh as a check (20 atoms, 144 k-points): 3.0 min on 4 vCPUs (Intel Xeon).", "r²SCAN single point (20 atoms, 144 k-points): 55 s on 16 vCPUs (Intel Xeon).", "Together these used 62 vCPU-minutes."]}}